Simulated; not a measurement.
{"formula": "NaSrBO3", "space_group": "P2_1/c", "property": "band gap under pressure", "method": {"name": "r²SCAN, from cells of slightly less and more volume with the shape and atoms relaxed, at 0 K", "program": "dft", "known_error": "In our tests of r²SCAN on nine mostly stiff crystals without moments, the gap's dE/d ln V was on average 1.0 eV from the measured one and its dE/dP 7 meV per GPa, though a soft crystal's error per GPa can be many times that."}, "notes": ["The remaining notes are on the crystal's structure and ground state.", "The gap in r²SCAN is typically 20 to 30% too narrow, by our tests."], "structure": {"cell": {"a": 5.32, "b": 9.24, "c": 6.033, "beta": 100.67}, "sites": [["Na", "4e", 0.2432, 0.2415, 0.4648], ["Sr", "4e", 0.2537, 0.5858, 0.2832], ["B", "4e", 0.2523, 0.5808, 0.7612], ["O", "4e", 0.0705, 0.645, 0.8647], ["O", "4e", 0.2275, 0.0607, 0.1882], ["O", "4e", 0.4599, 0.6581, 0.7175]], "relaxed_in": "r²SCAN", "starting_structure": "a calculated one from the Materials Project"}, "values": {"gap_slope_with_pressure_meV_per_GPa": 63.0, "gap_slope_with_log_volume_eV": -4.96, "least_direct_gap_slope_with_log_volume_eV": -4.97, "hydrostatic_bulk_modulus_GPa": 78.8}, "ground_state": {"method": "r²SCAN", "program": "dft", "energy_above_hull_meV_per_atom": 0, "band_gap_eV": 4.6, "magnetic_order": "none"}, "notes_on_the_results": {"notes": ["With 2% less and more volume (steps of 0.02 in ln V), and the shape and atoms relaxed, the pressure changes by +1.66 and −1.50 GPa, which is a bulk modulus of 78.8 GPa. Each 1% of volume changes a by 0.26%, b by 0.26% and c by 0.44%, and the angles too.", "The r²SCAN gap changes by +99 meV when squeezed and by −99 meV when stretched, so dE/d ln V is −4.96 eV and dE/dP is 63.0 meV per GPa.", "The gap stays direct, so the least direct gap has nearly the same slope."]}, "run_times": {"this_property": ["r²SCAN relaxation in a fixed cell, 7 runs (24 atoms, 120 k-points): from 15 s (2 steps) to 36 s (5 steps) on 16 vCPUs (AMD EPYC), summing to 2.8 min.", "r²SCAN single point with band energies, 3 runs (24 atoms, bands at 49 k-points): from 10 s (32 k-points) to 13 s (36 k-points) on 16 vCPUs (AMD EPYC), summing to 34 s.", "Together these used 54 vCPU-minutes."]}}